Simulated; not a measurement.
{"formula": "BaYbMnSe3", "space_group": "Cmcm", "property": "magnetic ground state among collinear orders", "method": {"name": "r²SCAN+rVV10", "program": "dft", "known_error": "On metals of V to Ni other than oxides and halides in our tests, it told rightly whether a magnet has a net moment or is an antiferromagnet in 82 of 96, made strong magnets' net moments 14% too large on average, and gave moments to 13 of 22 that have no magnetic order. Its competing phases and elements may have used any of our builds. Put on one zero, their energies agreed within 0.13 meV per atom in nine of ten, but about one magnetic run in fifty ended in another state."}, "notes": ["The moments are spins alone, and a site's is that within a sphere whose radius is about 0.4 of its atom's shortest bond.", "A label such as Se2 counts that element's sites, in the structure's order.", "The values with spin–orbit coupling rest on a further run, with no atom moved and the spins started along c. All the others leave it out.", "r²SCAN binds trivalent Yb too weakly, by about 0.6 eV for each Yb atom beyond its usual error, and divalent YbCl₂ by 0.4, in our tests against measurement.", "Plain r²SCAN's moments in the antiferromagnetic metals that we tested were about right where the measured ones are large, but 1 to 2 μB too high where those are about 2 μB or less. Plain r²SCAN also gives moments, small or large, to many metals that have no magnetic order."], "caution": "Some of these results are doubtful; see the notes after them.", "structure": {"cell": {"a": 4.239, "b": 14.118, "c": 10.73}, "sites": [["Ba", "4c", 0, 0.2526, 0.25], ["Yb", "4a", 0, 0, 0], ["Mn", "4c", 0, 0.531, 0.25], ["Se", "4c", 0, 0.9303, 0.25], ["Se", "8f", 0, 0.3647, 0.5635]], "relaxed_in": "r²SCAN+rVV10", "starting_structure": "a calculated one from the Open Quantum Materials Database"}, "values": {"magnetic_order": "antiferromagnetic", "kind_of_order_is_decided_in_this_method": true, "net_moment_μB_per_formula_unit": 0.0, "site_moments_μB": {"Mn": [4.06, -4.06], "Se2": [0.03, -0.03]}, "with_spin_orbit": {"sizes_of_spin_moments_μB": {"Mn": 4.04}}, "without_it_on_the_same_k_points": {"sizes_of_spin_moments_μB": {"Mn": 4.05}}, "list_of_orders": [{"order": "the ground state's order (spins opposed in all of the Mn–Mn pairs at 4.25 Å, none at 5.45 Å and half at 7.38 Å)", "energy_meV_per_magnetic_atom": -65}, {"order": "spins opposed in all of the Mn–Mn pairs at 4.25 Å, half at 5.45 Å and half at 7.38 Å", "energy_meV_per_magnetic_atom": -50}, {"order": "spins opposed in none of the Mn–Mn pairs at 4.25 Å, all at 5.45 Å and all at 7.38 Å", "energy_meV_per_magnetic_atom": -39}, {"order": "spins opposed in none of the Mn–Mn pairs at 4.25 Å, all at 5.45 Å and none at 7.38 Å", "energy_meV_per_magnetic_atom": -39}, {"order": "parallel spins", "energy_meV_per_magnetic_atom": 0}]}, "ground_state": {"method": "r²SCAN+rVV10", "program": "dft", "energy_above_hull_meV_per_atom": 10}, "notes_on_the_results": {"notes": ["By their coarse meshes of k-points, the list's energies can be several meV off.", "Spins are opposed in all of the Mn–Mn pairs at 4.24 Å and in none at 5.44 Å. The spins form alternating (110) layers, 4.1 Å apart.", "This is the lowest state found from nine collinear starts. The list's distances and energies, per Mn, are from rougher runs with fewer k-points, on the structure relaxed from parallel spins. With the two compared states relaxed and with the full k-points, this state lies 67 meV per Mn below parallel spins. The list leaves out further states, from −36 up.", "r²SCAN puts ytterbium's filled 4f states too high, which often closes a gap. In that functional the crystal's electrons nearly fill whole bands, so the real one may well be a semiconductor.", "Spin–orbit coupling takes the ground state's density of states at the Fermi level from 0.17 to 0.00 per eV per atom."]}}